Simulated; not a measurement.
{"formula": "LaInO3", "space_group": "Pnma", "property": "effective masses", "method": {"name": "r²SCAN without spin–orbit coupling or phonons, as the bare bands' conductivity masses, averaged over each edge's carriers at 300 K", "program": "The DFT code and BoltzTraP2 26.3.1", "known_error": "In our tests against HSE06 with spin–orbit coupling, r²SCAN's mean masses were 8% off for the electrons of 12 semiconductors and 13% off for the holes of nine, which were mostly too light."}, "notes": ["A carrier's mass is the harmonic mean over directions.", "The distance to the next band is the least at one k-point, among the states within 0.1 eV of the edge.", "The remaining notes are on the crystal's structure and ground state.", "The gap in r²SCAN is typically 20 to 30% too narrow, by our tests."], "caution": "The crystal's structure or ground state is in some doubt; see the notes after the results.", "structure": {"cell": {"a": 5.949, "b": 8.252, "c": 5.734}, "sites": [["La", "4c", 0.0533, 0.25, 0.4845], ["In", "4a", 0, 0, 0], ["O", "4c", 0.4552, 0.25, 0.6129], ["O", "8d", 0.1984, 0.5598, 0.6961]], "relaxed_in": "r²SCAN", "starting_structure": "a measured one from the Crystallography Open Database"}, "values": {"electron_mass_mₑ": 0.48, "electron_masses_by_direction_mₑ": {"along a": 0.42, "along b": 0.52, "along c": 0.52}, "electron_density_of_states_mass_mₑ": 0.48, "effective_density_of_conduction_states_at_300_K_per_cm3": 8.3e+18, "conduction_bottom_at": "Γ", "distance_to_the_next_conduction_band_eV": 1.67, "hole_mass_mₑ": 1.4, "hole_masses_by_direction_mₑ": {"along a": 0.73, "along c": 1.5, "along b": 6.0}, "hole_density_of_states_mass_mₑ": 1.8, "effective_density_of_valence_states_at_300_K_per_cm3": 5.8e+19, "valence_top_at": "Γ", "distance_to_the_next_valence_band_eV": 0.0}, "ground_state": {"method": "r²SCAN", "program": "dft", "energy_above_hull_meV_per_atom": 0, "magnetic_order": "none"}, "notes_on_the_results": {"notes": ["The remaining notes are on the crystal's structure and ground state.", "Only estimates put some other structures of this formula higher, so one may still be lower. They rest partly on a stored DFT result in the DFT code's r²SCAN, and partly on structures that a learned potential relaxed, and DFT didn't."]}, "run_times": {"this_property": ["r²SCAN single point with band energies, 5 runs (20 atoms, 36 k-points): from 11 s (bands at 45 k-points) to 44 s (bands at 320 k-points) on 16 vCPUs, summing to 2.8 min.", "r²SCAN single point with band energies (20 atoms, 36 k-points, bands at 25 k-points): 23 s on 4 vCPUs (Intel Xeon).", "BoltzTraP2, band interpolation and Boltzmann transport (20 atoms, 7 bands, 540 irreducible k-points): 16 s on 4 vCPUs (Intel Xeon).", "Together these used 47 vCPU-minutes."]}}